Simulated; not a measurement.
{"material": "amorphous SiO₂/largely crystalline HfO₂ with an oxide layer of 50% Ga and 50% In, at 10.9×10¹⁴ cations/cm²", "family": "thinner and thicker dipole layers between amorphous silica and largely crystalline hafnia", "design": {"dopant": "In", "codopant": "Ga", "share": 50, "cations": 12}, "added_cations_1e14_per_cm2": {"Ga": 5.44, "In": 5.44}, "method": "Learned potentials made this structure. NEP89 quenched the two films, and PET-MAD relaxed them, and then, with every mass set to 25 u, melted the middle of the stack at 5000 K, held it at 3200 K for 4.5 ps, cooled it to 1400 K in 9 ps and then to 100 K, and relaxed it. r²SCAN at 500 eV (PAW, Γ point, dipole correction) then relaxed it for up to 12 steps, towards 0.12 eV/Å. Atoms tagged 0 stayed where the potentials put them, and those tagged 2 moved as one body. The undoped stacks' and crystalline oxides' values were calculated beforehand in the DFT code, with the same PAW files. A threshold shift is the vacuum step of a blank, which is the same stack with a layer of HfO₂, less this stack's. The blank's layer has as many cations as this one. What HSE06 adds to the blank is taken from a blank with eight. No cell was tested for whether bonds still join the silica to the hafnia.", "check_against_measurements": "At this dose the method failed its check. With La, Al and Y, mean shifts from the blank were 0.37 V off, where predicting no shift gives 0.29, though the three came out in the measured order. From the stack with no layer, which wasn't the check's zero, they were 0.20 V off. The measured values were interpolated or scaled from other doses, and the other elements and quantities are unchecked at this one. No measured shift was compared for Ga. No measured shift was compared for In.", "limits": "There is no silicon channel, gate metal or fixed charge, and the layer was put at the interface by hand. The potentials have no explicit long-range electrostatics. PET-MAD's energies favour large dipoles more than r²SCAN's do, so it probably exaggerates differences between layers. The slab's free faces can set its gap. The melt's height is fixed by an assumed volume for each oxide, which the added thickness mostly repeats.", "note": "This is one small glass. Its step scatters from glass to glass by 0.6 to 1.2 V, depending on the layer, so only the mean of many is a prediction. A state's shares are as the DFT code divides it among the atoms, and another division would give other shares.", "zero_of_the_shifts": "The blank only adds HfO₂ to HfO₂, which should shift nothing, yet its vacuum step lies 0.41 ± 0.05 V from that of the stack with no layer, for an unknown cause. So the zero of these shifts is unsure by about that much, and those from the blank were mostly more negative than the measured ones. This layer's mean shift is negative from the blank and positive from the stack with no layer, so the calculation doesn't show which way it moves a threshold.", "threshold_shift_of_all_cells_V": {"mean": -0.045, "standard_error": 0.074, "cells": 126, "mean_from_the_stack_with_no_layer": 0.359}, "r2SCAN": {"vacuum_step_hafnia_less_silica_eV": -0.03, "slab_gap_eV": 3.3, "highest_filled_state_shares": {"Si": 0.0, "O": 0.95, "Hf": 0.04, "In": 0.0, "Ga": 0.0}, "lowest_empty_state_shares": {"Si": 0.04, "O": 0.57, "Hf": 0.06, "In": 0.26, "Ga": 0.07}, "threshold_shift_V": -0.71, "largest_force_left_eV_per_angstrom": 0.08, "dopants": {"Ga": {"effective_coordination_number": 4.36, "oxygen_bond_angstrom": 1.893, "share_of_its_oxygens_on_Si": 0.13, "share_of_its_oxygens_on_Hf": 0.78}, "In": {"effective_coordination_number": 4.83, "oxygen_bond_angstrom": 2.145, "share_of_its_oxygens_on_Si": 0.33, "share_of_its_oxygens_on_Hf": 0.62}}, "Si_O_Si_bridges": 43, "oxygens_on_one_Si": 10, "O_O_bonds": 0}, "structure_from_the_learned_potentials": {"cell_angstrom": [10.5, 10.5, 31.0], "elements": "Si O O Si Si Si Si O O Si Si O Si O O O O O O Si O O Si O O O O Si O Si O Si O O O O O O Si O O O Si O Si O Si Si O Si O Si Si O O Si O O O O O O O Si O Si O O O O O O O O O O Hf O O O O O O Hf Hf O Hf Hf Hf Hf O Hf O O Hf Hf Hf O O O O O O Hf Hf O O O O O O O Hf O O Hf O O O O O Hf O Hf O O O O O O O Hf O Hf O Hf Hf O O O Hf O Hf Hf O O O O O O In O O O Ga O Ga In O O In O O In In O Ga Ga O In O Ga Ga O", "tags": "111001111100101010001101100110101000101010111000011100101001101101110101111211211211111112111211211121221121112122111221211122121221121121112211111111111111111111111111111111", "positions_angstrom": [[0.424, 0.801, 12.848], [4.4, 3.982, 10.93], [3.275, 7.943, 11.576], [3.596, 3.694, 6.605], [5.059, 10.08, 8.425], [8.639, 4.716, 11.631], [0.11, 7.351, 14.117], [10.056, 9.941, 12.409], [9.884, 1.931, 13.218], [1.781, 7.313, 11.466], [6.963, 6.134, 8.192], [6.933, 4.547, 8.483], [9.974, 9.311, 10.886], [4.485, 0.013, 5.214], [8.37, 4.379, 13.183], [4.47, 0.942, 7.728], [1.451, 0.836, 11.534], [0.477, 1.61, 7.872], [4.698, 9.013, 7.277], [1.615, 8.083, 7.064], [8.889, 9.994, 15.885], [10.242, 5.894, 9.296], [4.222, 6.594, 6.558], [3.32, 2.286, 12.614], [7.896, 3.598, 10.737], [10.227, 4.294, 7.214], [6.672, 10.283, 8.591], [4.486, 8.954, 11.258], [5.768, 2.712, 13.111], [5.058, 1.201, 6.211], [10.244, 4.535, 11.346], [3.952, 9.093, 5.813], [9.982, 10.406, 9.7], [4.401, 7.62, 5.277], [2.312, 8.982, 5.854], [0.42, 6.954, 6.991], [1.104, 7.017, 12.893], [8.428, 6.353, 7.49], [4.311, 3.031, 9.601], [5.656, 6.439, 7.3], [0.748, 8.31, 10.69], [4.059, 3.789, 8.152], [3.028, 1.163, 11.515], [3.38, 1.742, 10.038], [7.176, 3.217, 9.355], [4.502, 2.638, 5.761], [7.608, 0.792, 7.692], [0.862, 3.185, 7.689], [8.03, 2.126, 8.564], [7.29, 7.554, 10.866], [1.528, 0.616, 14.021], [0.754, 4.938, 10.13], [9.959, 5.845, 7.73], [2.048, 3.235, 6.589], [8.517, 8.594, 10.898], [10.395, 0.1, 8.126], [6.79, 7.19, 9.39], [1.39, 3.783, 9.116], [3.802, 5.15, 5.956], [4.395, 9.493, 9.747], [6.014, 9.063, 14.686], [8.996, 0.065, 7.263], [6.432, 6.276, 14.672], [4.454, 3.483, 12.518], [0.916, 9.347, 7.864], [2.181, 1.092, 15.41], [5.804, 2.421, 9.562], [5.954, 8.278, 11.573], [6.688, 1.162, 6.376], [1.93, 5.89, 10.689], [2.917, 7.122, 7.472], [7.899, 6.16, 11.442], [4.082, 2.67, 21.486], [3.433, 5.332, 20.617], [6.775, 1.464, 15.466], [6.827, 0.328, 25.786], [7.192, 5.5, 20.849], [4.711, 4.315, 16.574], [8.757, 6.104, 24.146], [1.201, 3.894, 21.259], [8.868, 1.47, 18.224], [10.021, 4.064, 23.404], [3.502, 6.743, 15.292], [10.252, 4.181, 19.824], [0.109, 5.88, 17.076], [8.262, 3.798, 15.666], [7.528, 2.31, 19.892], [3.129, 7.311, 20.546], [0.289, 2.428, 22.492], [5.355, 5.904, 24.655], [9.312, 7.608, 22.017], [5.617, 2.482, 22.891], [4.812, 8.407, 19.964], [3.668, 9.495, 24.614], [5.651, 9.764, 21.209], [10.396, 5.977, 22.847], [7.694, 7.682, 23.439], [6.752, 2.583, 17.978], [6.684, 3.476, 21.256], [3.461, 10.482, 19.067], [6.74, 4.905, 25.629], [0.015, 5.95, 14.998], [0.46, 7.605, 23.909], [5.587, 9.946, 24.595], [4.829, 9.244, 18.059], [6.834, 8.419, 21.862], [7.501, 2.77, 23.696], [6.502, 5.979, 22.754], [6.515, 0.65, 20.135], [3.759, 7.724, 22.383], [2.079, 2.567, 23.53], [10.122, 9.322, 18.417], [2.832, 0.639, 23.358], [6.153, 7.975, 24.766], [8.574, 6.415, 16.811], [9.89, 7.938, 19.97], [8.295, 4.167, 19.161], [6.473, 0.36, 22.978], [4.713, 4.191, 23.632], [9.799, 9.802, 20.944], [3.601, 6.636, 25.157], [2.974, 4.24, 22.342], [9.222, 5.204, 21.244], [3.019, 1.531, 20.086], [8.636, 9.361, 24.057], [9.98, 0.896, 23.501], [3.497, 3.063, 18.564], [8.992, 2.491, 25.735], [0.085, 6.077, 19.107], [1.928, 5.73, 23.123], [4.548, 1.382, 24.182], [4.217, 5.086, 18.435], [8.03, 7.057, 19.613], [8.27, 1.02, 24.616], [1.218, 7.738, 20.905], [10.261, 9.351, 22.877], [8.394, 4.147, 24.83], [9.464, 2.316, 20.764], [1.52, 1.052, 21.437], [3.919, 0.105, 21.783], [2.551, 7.763, 23.913], [1.546, 9.694, 23.662], [7.512, 0.371, 17.116], [8.198, 5.661, 14.822], [3.712, 9.016, 16.492], [3.887, 4.703, 13.364], [5.867, 5.412, 19.368], [2.051, 4.994, 17.055], [8.972, 7.437, 13.777], [1.216, 2.172, 19.065], [10.403, 0.626, 19.482], [3.246, 6.9, 18.475], [0.964, 7.677, 17.07], [7.292, 0.419, 13.024], [5.251, 7.49, 15.371], [2.004, 2.719, 15.768], [2.732, 7.537, 16.756], [7.904, 2.347, 13.799], [7.047, 9.121, 17.982], [1.385, 0.34, 16.606], [3.151, 4.685, 15.199], [5.571, 7.178, 17.246], [0.519, 8.7, 14.821], [5.056, 2.307, 16.689], [8.088, 9.332, 14.026], [10.323, 3.857, 17.661], [1.717, 3.138, 17.546], [7.289, 7.252, 17.925], [5.494, 0.457, 17.419], [5.389, 0.522, 13.945], [4.093, 10.397, 12.051], [8.417, 3.355, 17.404], [0.159, 9.428, 16.52], [3.832, 1.102, 15.268]]}, "structure_after_r2SCAN": {"cell_angstrom": [10.5, 10.5, 31.0], "elements": "Si O O Si Si Si Si O O Si Si O Si O O O O O O Si O O Si O O O O Si O Si O Si O O O O O O Si O O O Si O Si O Si Si O Si O Si Si O O Si O O O O O O O Si O Si O O O O O O O O O O Hf O O O O O O Hf Hf O Hf Hf Hf Hf O Hf O O Hf Hf Hf O O O O O O Hf Hf O O O O O O O Hf O O Hf O O O O O Hf O Hf O O O O O O O Hf O Hf O Hf Hf O O O Hf O Hf Hf O O O O O O In O O O Ga O Ga In O O In O O In In O Ga Ga O In O Ga Ga O", "tags": "111001111100101010001101100110101000101010111000011100101001101101110101111211211211111112111211211121221121112122111221211122121221121121112211111111111111111111111111111111", "positions_angstrom": [[0.499, 0.876, 12.88], [4.44, 4.032, 10.927], [3.307, 7.975, 11.57], [3.596, 3.694, 6.605], [5.059, 10.08, 8.425], [8.666, 4.754, 11.65], [0.21, 7.457, 14.147], [10.119, 10.008, 12.433], [9.945, 2.007, 13.198], [1.815, 7.346, 11.471], [6.963, 6.134, 8.192], [6.933, 4.547, 8.483], [10.007, 9.356, 10.917], [4.485, 0.013, 5.214], [8.421, 4.453, 13.216], [4.47, 0.942, 7.728], [1.528, 0.864, 11.577], [0.477, 1.61, 7.872], [4.698, 9.013, 7.277], [1.615, 8.083, 7.064], [9.013, 10.15, 15.919], [10.252, 5.896, 9.293], [4.222, 6.594, 6.558], [3.4, 2.337, 12.621], [7.922, 3.638, 10.745], [10.227, 4.294, 7.214], [6.672, 10.283, 8.591], [4.518, 8.99, 11.269], [5.842, 2.795, 13.122], [5.058, 1.201, 6.211], [10.268, 4.561, 11.356], [3.952, 9.093, 5.813], [10.008, 10.43, 9.708], [4.401, 7.62, 5.277], [2.312, 8.982, 5.854], [0.42, 6.954, 6.991], [1.189, 7.081, 12.925], [8.428, 6.353, 7.49], [4.335, 3.06, 9.614], [5.656, 6.439, 7.3], [0.766, 8.34, 10.712], [4.059, 3.789, 8.152], [3.101, 1.198, 11.545], [3.411, 1.775, 10.057], [7.197, 3.228, 9.37], [4.502, 2.638, 5.761], [7.608, 0.792, 7.692], [0.862, 3.185, 7.689], [8.03, 2.126, 8.564], [7.325, 7.59, 10.87], [1.591, 0.782, 14.08], [0.77, 4.952, 10.133], [9.959, 5.845, 7.73], [2.048, 3.235, 6.589], [8.546, 8.642, 10.929], [10.395, 0.1, 8.126], [6.827, 7.193, 9.396], [1.39, 3.783, 9.116], [3.802, 5.15, 5.956], [4.402, 9.51, 9.752], [6.154, 9.153, 14.721], [8.996, 0.065, 7.263], [6.581, 6.367, 14.758], [4.52, 3.545, 12.526], [0.916, 9.347, 7.864], [2.296, 1.247, 15.457], [5.823, 2.437, 9.585], [5.985, 8.308, 11.563], [6.688, 1.162, 6.376], [1.937, 5.924, 10.685], [2.917, 7.122, 7.472], [7.944, 6.205, 11.456], [4.305, 2.916, 21.558], [3.658, 5.569, 20.673], [6.915, 1.601, 15.516], [7.052, 0.578, 25.852], [7.4, 5.693, 20.917], [4.892, 4.483, 16.604], [8.982, 6.354, 24.211], [1.423, 4.135, 21.309], [9.088, 1.643, 18.248], [10.246, 4.314, 23.47], [3.665, 6.888, 15.338], [10.455, 4.425, 19.906], [0.275, 6.057, 17.132], [8.49, 3.913, 15.731], [7.763, 2.507, 19.956], [3.343, 7.537, 20.621], [0.514, 2.671, 22.561], [5.58, 6.154, 24.721], [9.531, 7.863, 22.087], [5.832, 2.747, 22.975], [5.019, 8.639, 20.043], [3.893, 9.745, 24.679], [5.895, 10.01, 21.269], [10.616, 6.229, 22.926], [7.919, 7.932, 23.505], [6.963, 2.74, 18.039], [6.912, 3.666, 21.316], [3.674, 10.707, 19.127], [6.965, 5.155, 25.695], [0.14, 6.078, 15.055], [0.685, 7.855, 23.975], [5.812, 10.196, 24.661], [4.985, 9.416, 18.123], [7.034, 8.649, 21.939], [7.726, 3.02, 23.762], [6.744, 6.201, 22.81], [6.823, 0.792, 20.122], [3.983, 7.946, 22.452], [2.304, 2.817, 23.596], [10.258, 9.482, 18.453], [3.057, 0.889, 23.424], [6.378, 8.225, 24.831], [8.726, 6.542, 16.867], [10.072, 8.14, 20.04], [8.5, 4.364, 19.218], [6.698, 0.61, 23.044], [4.938, 4.441, 23.698], [10.052, 10.039, 20.991], [3.826, 6.886, 25.223], [3.192, 4.49, 22.404], [9.434, 5.453, 21.309], [3.252, 1.752, 20.168], [8.861, 9.611, 24.123], [10.205, 1.146, 23.566], [3.723, 3.297, 18.624], [9.217, 2.741, 25.801], [0.262, 6.309, 19.147], [2.153, 5.98, 23.189], [4.773, 1.632, 24.248], [4.446, 5.36, 18.453], [8.21, 7.265, 19.675], [8.495, 1.27, 24.682], [1.425, 7.949, 20.95], [10.491, 9.608, 22.945], [8.619, 4.397, 24.896], [9.698, 2.543, 20.811], [1.769, 1.301, 21.534], [4.164, 0.357, 21.843], [2.776, 8.013, 23.979], [1.771, 9.944, 23.727], [7.671, 0.536, 17.191], [8.344, 5.754, 14.879], [3.903, 9.168, 16.534], [3.952, 4.773, 13.362], [6.079, 5.602, 19.429], [2.238, 5.194, 17.107], [9.075, 7.524, 13.802], [1.471, 2.332, 19.126], [10.627, 0.814, 19.479], [3.412, 7.147, 18.539], [1.122, 7.85, 17.068], [7.378, 0.51, 13.065], [5.416, 7.598, 15.445], [2.148, 2.869, 15.849], [2.891, 7.712, 16.789], [7.996, 2.434, 13.838], [7.177, 9.241, 17.959], [1.517, 0.461, 16.644], [3.32, 4.832, 15.238], [5.709, 7.234, 17.329], [0.595, 8.832, 14.82], [5.222, 2.483, 16.788], [8.212, 9.437, 14.067], [10.546, 4.043, 17.763], [1.944, 3.343, 17.627], [7.439, 7.373, 17.994], [5.655, 0.619, 17.454], [5.506, 0.618, 14.038], [4.15, 10.43, 12.064], [8.643, 3.51, 17.474], [0.281, 9.568, 16.538], [3.945, 1.249, 15.306]]}, "run_times": ["melt and quench of 2 cells with the learned potential PET-MAD, 64 runs (174 atoms): 2,272 to 5,808 s each on 4 vCPUs (AMD EPYC, Intel Xeon).", "r²SCAN relaxation, 127 runs (174 atoms): 98 to 1,355 s each on 16 vCPUs (AMD EPYC, Intel Xeon).", "HSE06 single point, 4 runs (174 atoms): 565 to 763 s each on 16 vCPUs (AMD EPYC)."]}